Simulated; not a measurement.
{"series": "XPS shifts: added H atoms in amorphous In–Ga–Zn oxides with In:Ga = 1:2", "what_changes": "Zn's share of the cations, and the rate of cooling where the members' names differ in it", "about": "These values are gathered from the members' own records, and the series may have further members that aren't given here. A pair of members is compared in the methods that have both. The methods disagree on it if two put it in opposite orders, each by more than any stated margin, and it's otherwise too close to tell if one is within that margin. Signs are counted likewise. A percentage is null where the mean size is within the margin. Agreement between methods doesn't show that they're right.", "quantities": [{"quantity": "the mean over a film of the Ga 2p shift of a metal with a share of the trapped electrons at charge −1 (with two electrons trapped on metals), with the hole, in eV", "methods_and_checks": ["Plane-wave PAW DFT in VASP 6.6.1, with the potentials In_d, Ga_d_GW, Zn, O and H, at 450 eV, in a periodic amorphous cell of about 72 metal atoms, made self-consistent at the one k-point (¼, ¼, ¼). Each run begins with a rough one in PBEsol, which in a charged cell gives a BRMIX warning, as it starts from neutral atoms. Every run is a single point at a structure that r²SCAN relaxed in our DFT code, in a cell that a learned potential had quenched. A defect's structure is a minimum from a search about one site. It needn't be the lowest there, nor its charge the stable one. The cell has one defect for about 100 O, and a uniform background cancels any charge. Its O are matched to the perfect film's by the least movement, which also names any vacant site, and a distance from the defect is from the nearest of that site and its H. r²SCAN and LAK are meta-GGAs, and HSE06 is a screened hybrid. A shift is a core electron's binding energy, as XPS sees it, less its element's mean in the perfect cell. An initial-state shift has no hole, and is that of the depth of r²SCAN's 1s level, for the metals too. A shift with the hole comes from the cost in total energy of taking an electron from one atom's O 1s, In 3d, Ga 2p or Zn 2p shell and out of the cell, while the valence electrons relax, without spin, and the atoms and the other core electrons are held. That cost less the 1s level's depth is set against its mean over eight O, or two atoms of that metal, drawn at random from the perfect cell, and the difference is added to the initial-state shift. A defect's cell is aligned with the perfect one on the levels of the half of the atoms that lie furthest from the defect. The atoms described are any hydroxyl's O, the nearest metal to any H on metal and, where electrons are trapped, the nearby metal or pair of metals whose spheres gain most s electrons in r²SCAN. Beside an H, those must also match the metals that hold the electrons in our DFT code. If that leaves no O or no metal, the most changed one is added, which is that within 4 Å whose 1s level the defect moves most, up or down. In, Ga and Zn count as bonded to O within 2.65, 2.35 and 2.5 Å, and to H within 2.45, 2.2 and 2.25, and H to O within 1.3. An initial-state shift can have the wrong sign beside a defect: in our first 450 or so defects, r²SCAN's hole added 0.4 to 1.0 eV at a hydroxyl, and took 0.3 to 1.0 eV from a metal with trapped electrons, 0.2 ± 0.1 from a hydride's metal and 0.1 ± 0.2 from an O beside a vacancy. Beside a charged defect that was alone, with no free carriers, the shifts would be roughly 0.2 eV higher for each positive charge and lower for each negative one, which can be 100% of them, and that isn't added. The few drawn atoms leave the zero of the shifts with a hole unsure by about 0.04 eV, or 8% of a shift of 0.5 eV. In five defects' cells, a cutoff of 600 eV or four k-points moved r²SCAN's shifts by at most 0.01 eV, or 2% of their mean size. Between gases, such shifts were within about 5% of those of PySCF with all electrons, though each metal had only two or three gases. No larger cell was tried, and no second code has repeated a film. Against hydroxyls' measured O 1s shifts in eight crystalline hydroxides and oxyhydroxides, r²SCAN's were 14% (0.16 eV) off on average, mostly too small, which passes our bar of 25%. LAK's and HSE06's were 12% off. In amorphous InGaZnO₄, ZnGa₂O₄ and ZnAl₂O₄, seven separations of O 1s from a metal's line, less the same in that metal's own oxide, were 92% (0.23 eV) off in r²SCAN, which misses that bar, though the sources themselves scatter by 0.1 to 0.3 eV. The shifts of metal–metal bonds in GaSe and InSe had the right sign and were 33% too small, but are too few for a test. No shift at a vacancy or a hydride was checked. Sites with no such form, which can be most of them, give no value. Two sites that lead to one form count once, and a quantity is over those that have it in all its methods. The methods share their atoms, so they can agree on a difference that is only the sample's scatter."], "members": [{"member": "In:Ga:Zn = 1:2:0, cooled at 10 K/ps", "note": "Over 19 values, with a standard error of about 0.06. In 14, the form leaves a lasting rearrangement of the film. In 19, the form is of a sort that in HSE06 is almost never as stable as charge +1, except in Ga-rich films with no In. In 4, the form lies over another that a wider search found at its site. In 1, the form relaxes to another structure in HSE06.", "r²SCAN": -0.46, "LAK": -0.49, "HSE06": -0.48}, {"member": "In:Ga:Zn = 1:2:1, cooled at 10 K/ps", "note": "Over 17 values, with a standard error of about 0.09. In 17, the form is of a sort that in HSE06 is almost never as stable as charge +1, except in Ga-rich films with no In. In 13, the form leaves a lasting rearrangement of the film. In 2, the form lies over another that a wider search found at its site. In 2, the form is shallow in r²SCAN, and may ionise in a larger cell.", "r²SCAN": -0.46, "LAK": -0.5, "HSE06": -0.51}], "agreement": {"margin": 0.13, "all methods": {"on_each_member's_sign": {"agree": 2, "disagree": 0}, "on_each_pair's_order": {"agree": 0, "disagree": 0, "too_close_to_tell": 1}}, "LAK against r²SCAN": {"on_each_member's_sign": {"agree": 2, "disagree": 0}, "on_each_pair's_order": {"agree": 0, "disagree": 0, "too_close_to_tell": 1}, "mean_difference": -0.035, "mean_absolute_difference_as_percent_of_the_mean_size": 7.6, "mean_absolute_difference_in_changes_between_members_as_percent_of_their_mean_size": null}, "HSE06 against r²SCAN": {"on_each_member's_sign": {"agree": 2, "disagree": 0}, "on_each_pair's_order": {"agree": 0, "disagree": 0, "too_close_to_tell": 1}, "mean_difference": -0.035, "mean_absolute_difference_as_percent_of_the_mean_size": 7.6, "mean_absolute_difference_in_changes_between_members_as_percent_of_their_mean_size": null}}}, {"quantity": "the mean over a film of the Ga 2p shift of the most changed metal within 4 Å at charge +1, with the hole, in eV", "methods_and_checks": ["Plane-wave PAW DFT in VASP 6.6.1, with the potentials In_d, Ga_d_GW, Zn, O and H, at 450 eV, in a periodic amorphous cell of about 72 metal atoms, made self-consistent at the one k-point (¼, ¼, ¼). Each run begins with a rough one in PBEsol, which in a charged cell gives a BRMIX warning, as it starts from neutral atoms. Every run is a single point at a structure that r²SCAN relaxed in our DFT code, in a cell that a learned potential had quenched. A defect's structure is a minimum from a search about one site. It needn't be the lowest there, nor its charge the stable one. The cell has one defect for about 100 O, and a uniform background cancels any charge. Its O are matched to the perfect film's by the least movement, which also names any vacant site, and a distance from the defect is from the nearest of that site and its H. r²SCAN and LAK are meta-GGAs, and HSE06 is a screened hybrid. A shift is a core electron's binding energy, as XPS sees it, less its element's mean in the perfect cell. An initial-state shift has no hole, and is that of the depth of r²SCAN's 1s level, for the metals too. A shift with the hole comes from the cost in total energy of taking an electron from one atom's O 1s, In 3d, Ga 2p or Zn 2p shell and out of the cell, while the valence electrons relax, without spin, and the atoms and the other core electrons are held. That cost less the 1s level's depth is set against its mean over eight O, or two atoms of that metal, drawn at random from the perfect cell, and the difference is added to the initial-state shift. A defect's cell is aligned with the perfect one on the levels of the half of the atoms that lie furthest from the defect. The atoms described are any hydroxyl's O, the nearest metal to any H on metal and, where electrons are trapped, the nearby metal or pair of metals whose spheres gain most s electrons in r²SCAN. Beside an H, those must also match the metals that hold the electrons in our DFT code. If that leaves no O or no metal, the most changed one is added, which is that within 4 Å whose 1s level the defect moves most, up or down. In, Ga and Zn count as bonded to O within 2.65, 2.35 and 2.5 Å, and to H within 2.45, 2.2 and 2.25, and H to O within 1.3. An initial-state shift can have the wrong sign beside a defect: in our first 450 or so defects, r²SCAN's hole added 0.4 to 1.0 eV at a hydroxyl, and took 0.3 to 1.0 eV from a metal with trapped electrons, 0.2 ± 0.1 from a hydride's metal and 0.1 ± 0.2 from an O beside a vacancy. Beside a charged defect that was alone, with no free carriers, the shifts would be roughly 0.2 eV higher for each positive charge and lower for each negative one, which can be 100% of them, and that isn't added. The few drawn atoms leave the zero of the shifts with a hole unsure by about 0.04 eV, or 8% of a shift of 0.5 eV. In five defects' cells, a cutoff of 600 eV or four k-points moved r²SCAN's shifts by at most 0.01 eV, or 2% of their mean size. Between gases, such shifts were within about 5% of those of PySCF with all electrons, though each metal had only two or three gases. No larger cell was tried, and no second code has repeated a film. Against hydroxyls' measured O 1s shifts in eight crystalline hydroxides and oxyhydroxides, r²SCAN's were 14% (0.16 eV) off on average, mostly too small, which passes our bar of 25%. LAK's and HSE06's were 12% off. In amorphous InGaZnO₄, ZnGa₂O₄ and ZnAl₂O₄, seven separations of O 1s from a metal's line, less the same in that metal's own oxide, were 92% (0.23 eV) off in r²SCAN, which misses that bar, though the sources themselves scatter by 0.1 to 0.3 eV. The shifts of metal–metal bonds in GaSe and InSe had the right sign and were 33% too small, but are too few for a test. No shift at a vacancy or a hydride was checked. Sites with no such form, which can be most of them, give no value. Two sites that lead to one form count once, and a quantity is over those that have it in all its methods. The methods share their atoms, so they can agree on a difference that is only the sample's scatter."], "members": [{"member": "In:Ga:Zn = 1:2:0, cooled at 10 K/ps", "note": "Over 21 values, with a standard error of about 0.05. In 5, the form leaves a lasting rearrangement of the film. In 2, the form lies over another that a wider search found at its site.", "r²SCAN": 0.23, "LAK": 0.24, "HSE06": 0.24}, {"member": "In:Ga:Zn = 1:2:1, cooled at 10 K/ps", "note": "Over 9 values, with a standard error of about 0.11. In 1, the form leaves a lasting rearrangement of the film.", "r²SCAN": 0.19, "LAK": 0.2, "HSE06": 0.19}], "agreement": {"margin": 0.16, "all methods": {"on_each_member's_sign": {"agree": 2, "disagree": 0}, "on_each_pair's_order": {"agree": 0, "disagree": 0, "too_close_to_tell": 1}}, "LAK against r²SCAN": {"on_each_member's_sign": {"agree": 2, "disagree": 0}, "on_each_pair's_order": {"agree": 0, "disagree": 0, "too_close_to_tell": 1}, "mean_difference": 0.01, "mean_absolute_difference_as_percent_of_the_mean_size": 4.8, "mean_absolute_difference_in_changes_between_members_as_percent_of_their_mean_size": null}, "HSE06 against r²SCAN": {"on_each_member's_sign": {"agree": 2, "disagree": 0}, "on_each_pair's_order": {"agree": 0, "disagree": 0, "too_close_to_tell": 1}, "mean_difference": 0.005, "mean_absolute_difference_as_percent_of_the_mean_size": 2.4, "mean_absolute_difference_in_changes_between_members_as_percent_of_their_mean_size": null}}}, {"quantity": "the mean over a film of the Ga 2p shift of the nearest metal to an H on metal at charge −1, with the hole, in eV", "methods_and_checks": ["Plane-wave PAW DFT in VASP 6.6.1, with the potentials In_d, Ga_d_GW, Zn, O and H, at 450 eV, in a periodic amorphous cell of about 72 metal atoms, made self-consistent at the one k-point (¼, ¼, ¼). Each run begins with a rough one in PBEsol, which in a charged cell gives a BRMIX warning, as it starts from neutral atoms. Every run is a single point at a structure that r²SCAN relaxed in our DFT code, in a cell that a learned potential had quenched. A defect's structure is a minimum from a search about one site. It needn't be the lowest there, nor its charge the stable one. The cell has one defect for about 100 O, and a uniform background cancels any charge. Its O are matched to the perfect film's by the least movement, which also names any vacant site, and a distance from the defect is from the nearest of that site and its H. r²SCAN and LAK are meta-GGAs, and HSE06 is a screened hybrid. A shift is a core electron's binding energy, as XPS sees it, less its element's mean in the perfect cell. An initial-state shift has no hole, and is that of the depth of r²SCAN's 1s level, for the metals too. A shift with the hole comes from the cost in total energy of taking an electron from one atom's O 1s, In 3d, Ga 2p or Zn 2p shell and out of the cell, while the valence electrons relax, without spin, and the atoms and the other core electrons are held. That cost less the 1s level's depth is set against its mean over eight O, or two atoms of that metal, drawn at random from the perfect cell, and the difference is added to the initial-state shift. A defect's cell is aligned with the perfect one on the levels of the half of the atoms that lie furthest from the defect. The atoms described are any hydroxyl's O, the nearest metal to any H on metal and, where electrons are trapped, the nearby metal or pair of metals whose spheres gain most s electrons in r²SCAN. Beside an H, those must also match the metals that hold the electrons in our DFT code. If that leaves no O or no metal, the most changed one is added, which is that within 4 Å whose 1s level the defect moves most, up or down. In, Ga and Zn count as bonded to O within 2.65, 2.35 and 2.5 Å, and to H within 2.45, 2.2 and 2.25, and H to O within 1.3. An initial-state shift can have the wrong sign beside a defect: in our first 450 or so defects, r²SCAN's hole added 0.4 to 1.0 eV at a hydroxyl, and took 0.3 to 1.0 eV from a metal with trapped electrons, 0.2 ± 0.1 from a hydride's metal and 0.1 ± 0.2 from an O beside a vacancy. Beside a charged defect that was alone, with no free carriers, the shifts would be roughly 0.2 eV higher for each positive charge and lower for each negative one, which can be 100% of them, and that isn't added. The few drawn atoms leave the zero of the shifts with a hole unsure by about 0.04 eV, or 8% of a shift of 0.5 eV. In five defects' cells, a cutoff of 600 eV or four k-points moved r²SCAN's shifts by at most 0.01 eV, or 2% of their mean size. Between gases, such shifts were within about 5% of those of PySCF with all electrons, though each metal had only two or three gases. No larger cell was tried, and no second code has repeated a film. Against hydroxyls' measured O 1s shifts in eight crystalline hydroxides and oxyhydroxides, r²SCAN's were 14% (0.16 eV) off on average, mostly too small, which passes our bar of 25%. LAK's and HSE06's were 12% off. In amorphous InGaZnO₄, ZnGa₂O₄ and ZnAl₂O₄, seven separations of O 1s from a metal's line, less the same in that metal's own oxide, were 92% (0.23 eV) off in r²SCAN, which misses that bar, though the sources themselves scatter by 0.1 to 0.3 eV. The shifts of metal–metal bonds in GaSe and InSe had the right sign and were 33% too small, but are too few for a test. No shift at a vacancy or a hydride was checked. Sites with no such form, which can be most of them, give no value. Two sites that lead to one form count once, and a quantity is over those that have it in all its methods. The methods share their atoms, so they can agree on a difference that is only the sample's scatter."], "members": [{"member": "In:Ga:Zn = 1:2:0, cooled at 10 K/ps", "note": "Over 22 values, with a standard error of about 0.05. In 22, the form is of a sort that usually isn't the lowest at this charge. In 6, the form leaves a lasting rearrangement of the film. In 1, the form lies over another that a wider search found at its site.", "r²SCAN": -0.29, "LAK": -0.29}, {"member": "In:Ga:Zn = 1:2:1, cooled at 10 K/ps", "note": "Over 15 values, with a standard error of about 0.08. In 9, the form leaves a lasting rearrangement of the film. In 15, the form is of a sort that usually isn't the lowest at this charge.", "r²SCAN": -0.3, "LAK": -0.29}]}, {"quantity": "the mean over a film of the In 3d shift of a metal with a share of the trapped electrons at charge −1 (with two electrons trapped on metals), with the hole, in eV", "methods_and_checks": ["Plane-wave PAW DFT in VASP 6.6.1, with the potentials In_d, Ga_d_GW, Zn, O and H, at 450 eV, in a periodic amorphous cell of about 72 metal atoms, made self-consistent at the one k-point (¼, ¼, ¼). Each run begins with a rough one in PBEsol, which in a charged cell gives a BRMIX warning, as it starts from neutral atoms. Every run is a single point at a structure that r²SCAN relaxed in our DFT code, in a cell that a learned potential had quenched. A defect's structure is a minimum from a search about one site. It needn't be the lowest there, nor its charge the stable one. The cell has one defect for about 100 O, and a uniform background cancels any charge. Its O are matched to the perfect film's by the least movement, which also names any vacant site, and a distance from the defect is from the nearest of that site and its H. r²SCAN and LAK are meta-GGAs, and HSE06 is a screened hybrid. A shift is a core electron's binding energy, as XPS sees it, less its element's mean in the perfect cell. An initial-state shift has no hole, and is that of the depth of r²SCAN's 1s level, for the metals too. A shift with the hole comes from the cost in total energy of taking an electron from one atom's O 1s, In 3d, Ga 2p or Zn 2p shell and out of the cell, while the valence electrons relax, without spin, and the atoms and the other core electrons are held. That cost less the 1s level's depth is set against its mean over eight O, or two atoms of that metal, drawn at random from the perfect cell, and the difference is added to the initial-state shift. A defect's cell is aligned with the perfect one on the levels of the half of the atoms that lie furthest from the defect. The atoms described are any hydroxyl's O, the nearest metal to any H on metal and, where electrons are trapped, the nearby metal or pair of metals whose spheres gain most s electrons in r²SCAN. Beside an H, those must also match the metals that hold the electrons in our DFT code. If that leaves no O or no metal, the most changed one is added, which is that within 4 Å whose 1s level the defect moves most, up or down. In, Ga and Zn count as bonded to O within 2.65, 2.35 and 2.5 Å, and to H within 2.45, 2.2 and 2.25, and H to O within 1.3. An initial-state shift can have the wrong sign beside a defect: in our first 450 or so defects, r²SCAN's hole added 0.4 to 1.0 eV at a hydroxyl, and took 0.3 to 1.0 eV from a metal with trapped electrons, 0.2 ± 0.1 from a hydride's metal and 0.1 ± 0.2 from an O beside a vacancy. Beside a charged defect that was alone, with no free carriers, the shifts would be roughly 0.2 eV higher for each positive charge and lower for each negative one, which can be 100% of them, and that isn't added. The few drawn atoms leave the zero of the shifts with a hole unsure by about 0.04 eV, or 8% of a shift of 0.5 eV. In five defects' cells, a cutoff of 600 eV or four k-points moved r²SCAN's shifts by at most 0.01 eV, or 2% of their mean size. Between gases, such shifts were within about 5% of those of PySCF with all electrons, though each metal had only two or three gases. No larger cell was tried, and no second code has repeated a film. Against hydroxyls' measured O 1s shifts in eight crystalline hydroxides and oxyhydroxides, r²SCAN's were 14% (0.16 eV) off on average, mostly too small, which passes our bar of 25%. LAK's and HSE06's were 12% off. In amorphous InGaZnO₄, ZnGa₂O₄ and ZnAl₂O₄, seven separations of O 1s from a metal's line, less the same in that metal's own oxide, were 92% (0.23 eV) off in r²SCAN, which misses that bar, though the sources themselves scatter by 0.1 to 0.3 eV. The shifts of metal–metal bonds in GaSe and InSe had the right sign and were 33% too small, but are too few for a test. No shift at a vacancy or a hydride was checked. Sites with no such form, which can be most of them, give no value. Two sites that lead to one form count once, and a quantity is over those that have it in all its methods. The methods share their atoms, so they can agree on a difference that is only the sample's scatter."], "members": [{"member": "In:Ga:Zn = 1:2:0, cooled at 10 K/ps", "note": "Over 40 values, with a standard error of about 0.04. In 25, the form leaves a lasting rearrangement of the film. In 40, the form is of a sort that in HSE06 is almost never as stable as charge +1, except in Ga-rich films with no In. In 7, the form lies over another that a wider search found at its site. In 6, the form is shallow in r²SCAN, and may ionise in a larger cell. In 1, the form relaxes to another structure in HSE06.", "r²SCAN": -0.41, "LAK": -0.42, "HSE06": -0.46}, {"member": "In:Ga:Zn = 1:2:1, cooled at 10 K/ps", "note": "Over 27 values, with a standard error of about 0.06. In 27, the form is of a sort that in HSE06 is almost never as stable as charge +1, except in Ga-rich films with no In. In 20, the form leaves a lasting rearrangement of the film. In 4, the form lies over another that a wider search found at its site. In 11, the form is shallow in r²SCAN, and may ionise in a larger cell.", "r²SCAN": -0.4, "LAK": -0.41, "HSE06": -0.47}], "agreement": {"margin": 0.09, "all methods": {"on_each_member's_sign": {"agree": 2, "disagree": 0}, "on_each_pair's_order": {"agree": 0, "disagree": 0, "too_close_to_tell": 1}}, "LAK against r²SCAN": {"on_each_member's_sign": {"agree": 2, "disagree": 0}, "on_each_pair's_order": {"agree": 0, "disagree": 0, "too_close_to_tell": 1}, "mean_difference": -0.01, "mean_absolute_difference_as_percent_of_the_mean_size": 2.5, "mean_absolute_difference_in_changes_between_members_as_percent_of_their_mean_size": null}, "HSE06 against r²SCAN": {"on_each_member's_sign": {"agree": 2, "disagree": 0}, "on_each_pair's_order": {"agree": 0, "disagree": 0, "too_close_to_tell": 1}, "mean_difference": -0.06, "mean_absolute_difference_as_percent_of_the_mean_size": 14.8, "mean_absolute_difference_in_changes_between_members_as_percent_of_their_mean_size": null}}}, {"quantity": "the mean over a film of the In 3d shift of the most changed metal within 4 Å at charge +1, with the hole, in eV", "methods_and_checks": ["Plane-wave PAW DFT in VASP 6.6.1, with the potentials In_d, Ga_d_GW, Zn, O and H, at 450 eV, in a periodic amorphous cell of about 72 metal atoms, made self-consistent at the one k-point (¼, ¼, ¼). Each run begins with a rough one in PBEsol, which in a charged cell gives a BRMIX warning, as it starts from neutral atoms. Every run is a single point at a structure that r²SCAN relaxed in our DFT code, in a cell that a learned potential had quenched. A defect's structure is a minimum from a search about one site. It needn't be the lowest there, nor its charge the stable one. The cell has one defect for about 100 O, and a uniform background cancels any charge. Its O are matched to the perfect film's by the least movement, which also names any vacant site, and a distance from the defect is from the nearest of that site and its H. r²SCAN and LAK are meta-GGAs, and HSE06 is a screened hybrid. A shift is a core electron's binding energy, as XPS sees it, less its element's mean in the perfect cell. An initial-state shift has no hole, and is that of the depth of r²SCAN's 1s level, for the metals too. A shift with the hole comes from the cost in total energy of taking an electron from one atom's O 1s, In 3d, Ga 2p or Zn 2p shell and out of the cell, while the valence electrons relax, without spin, and the atoms and the other core electrons are held. That cost less the 1s level's depth is set against its mean over eight O, or two atoms of that metal, drawn at random from the perfect cell, and the difference is added to the initial-state shift. A defect's cell is aligned with the perfect one on the levels of the half of the atoms that lie furthest from the defect. The atoms described are any hydroxyl's O, the nearest metal to any H on metal and, where electrons are trapped, the nearby metal or pair of metals whose spheres gain most s electrons in r²SCAN. Beside an H, those must also match the metals that hold the electrons in our DFT code. If that leaves no O or no metal, the most changed one is added, which is that within 4 Å whose 1s level the defect moves most, up or down. In, Ga and Zn count as bonded to O within 2.65, 2.35 and 2.5 Å, and to H within 2.45, 2.2 and 2.25, and H to O within 1.3. An initial-state shift can have the wrong sign beside a defect: in our first 450 or so defects, r²SCAN's hole added 0.4 to 1.0 eV at a hydroxyl, and took 0.3 to 1.0 eV from a metal with trapped electrons, 0.2 ± 0.1 from a hydride's metal and 0.1 ± 0.2 from an O beside a vacancy. Beside a charged defect that was alone, with no free carriers, the shifts would be roughly 0.2 eV higher for each positive charge and lower for each negative one, which can be 100% of them, and that isn't added. The few drawn atoms leave the zero of the shifts with a hole unsure by about 0.04 eV, or 8% of a shift of 0.5 eV. In five defects' cells, a cutoff of 600 eV or four k-points moved r²SCAN's shifts by at most 0.01 eV, or 2% of their mean size. Between gases, such shifts were within about 5% of those of PySCF with all electrons, though each metal had only two or three gases. No larger cell was tried, and no second code has repeated a film. Against hydroxyls' measured O 1s shifts in eight crystalline hydroxides and oxyhydroxides, r²SCAN's were 14% (0.16 eV) off on average, mostly too small, which passes our bar of 25%. LAK's and HSE06's were 12% off. In amorphous InGaZnO₄, ZnGa₂O₄ and ZnAl₂O₄, seven separations of O 1s from a metal's line, less the same in that metal's own oxide, were 92% (0.23 eV) off in r²SCAN, which misses that bar, though the sources themselves scatter by 0.1 to 0.3 eV. The shifts of metal–metal bonds in GaSe and InSe had the right sign and were 33% too small, but are too few for a test. No shift at a vacancy or a hydride was checked. Sites with no such form, which can be most of them, give no value. Two sites that lead to one form count once, and a quantity is over those that have it in all its methods. The methods share their atoms, so they can agree on a difference that is only the sample's scatter."], "members": [{"member": "In:Ga:Zn = 1:2:0, cooled at 10 K/ps", "note": "Over 11 values, with a standard error of about 0.08. In 2, the form lies over another that a wider search found at its site. In 5, the form leaves a lasting rearrangement of the film. In 1, the form relaxes to another structure in HSE06."}, {"member": "In:Ga:Zn = 1:2:1, cooled at 10 K/ps", "note": "Over 10 values, with a standard error of about 0.11. In 3, the form leaves a lasting rearrangement of the film.", "r²SCAN": 0.45, "LAK": 0.47, "HSE06": 0.47}]}, {"quantity": "the mean over a film of the In 3d shift of the nearest metal to an H on metal at charge −1, with the hole, in eV", "methods_and_checks": ["Plane-wave PAW DFT in VASP 6.6.1, with the potentials In_d, Ga_d_GW, Zn, O and H, at 450 eV, in a periodic amorphous cell of about 72 metal atoms, made self-consistent at the one k-point (¼, ¼, ¼). Each run begins with a rough one in PBEsol, which in a charged cell gives a BRMIX warning, as it starts from neutral atoms. Every run is a single point at a structure that r²SCAN relaxed in our DFT code, in a cell that a learned potential had quenched. A defect's structure is a minimum from a search about one site. It needn't be the lowest there, nor its charge the stable one. The cell has one defect for about 100 O, and a uniform background cancels any charge. Its O are matched to the perfect film's by the least movement, which also names any vacant site, and a distance from the defect is from the nearest of that site and its H. r²SCAN and LAK are meta-GGAs, and HSE06 is a screened hybrid. A shift is a core electron's binding energy, as XPS sees it, less its element's mean in the perfect cell. An initial-state shift has no hole, and is that of the depth of r²SCAN's 1s level, for the metals too. A shift with the hole comes from the cost in total energy of taking an electron from one atom's O 1s, In 3d, Ga 2p or Zn 2p shell and out of the cell, while the valence electrons relax, without spin, and the atoms and the other core electrons are held. That cost less the 1s level's depth is set against its mean over eight O, or two atoms of that metal, drawn at random from the perfect cell, and the difference is added to the initial-state shift. A defect's cell is aligned with the perfect one on the levels of the half of the atoms that lie furthest from the defect. The atoms described are any hydroxyl's O, the nearest metal to any H on metal and, where electrons are trapped, the nearby metal or pair of metals whose spheres gain most s electrons in r²SCAN. Beside an H, those must also match the metals that hold the electrons in our DFT code. If that leaves no O or no metal, the most changed one is added, which is that within 4 Å whose 1s level the defect moves most, up or down. In, Ga and Zn count as bonded to O within 2.65, 2.35 and 2.5 Å, and to H within 2.45, 2.2 and 2.25, and H to O within 1.3. An initial-state shift can have the wrong sign beside a defect: in our first 450 or so defects, r²SCAN's hole added 0.4 to 1.0 eV at a hydroxyl, and took 0.3 to 1.0 eV from a metal with trapped electrons, 0.2 ± 0.1 from a hydride's metal and 0.1 ± 0.2 from an O beside a vacancy. Beside a charged defect that was alone, with no free carriers, the shifts would be roughly 0.2 eV higher for each positive charge and lower for each negative one, which can be 100% of them, and that isn't added. The few drawn atoms leave the zero of the shifts with a hole unsure by about 0.04 eV, or 8% of a shift of 0.5 eV. In five defects' cells, a cutoff of 600 eV or four k-points moved r²SCAN's shifts by at most 0.01 eV, or 2% of their mean size. Between gases, such shifts were within about 5% of those of PySCF with all electrons, though each metal had only two or three gases. No larger cell was tried, and no second code has repeated a film. Against hydroxyls' measured O 1s shifts in eight crystalline hydroxides and oxyhydroxides, r²SCAN's were 14% (0.16 eV) off on average, mostly too small, which passes our bar of 25%. LAK's and HSE06's were 12% off. In amorphous InGaZnO₄, ZnGa₂O₄ and ZnAl₂O₄, seven separations of O 1s from a metal's line, less the same in that metal's own oxide, were 92% (0.23 eV) off in r²SCAN, which misses that bar, though the sources themselves scatter by 0.1 to 0.3 eV. The shifts of metal–metal bonds in GaSe and InSe had the right sign and were 33% too small, but are too few for a test. No shift at a vacancy or a hydride was checked. Sites with no such form, which can be most of them, give no value. Two sites that lead to one form count once, and a quantity is over those that have it in all its methods. The methods share their atoms, so they can agree on a difference that is only the sample's scatter."], "members": [{"member": "In:Ga:Zn = 1:2:0, cooled at 10 K/ps", "note": "Over 10 values, with a standard error of about 0.10. In 10, the form is of a sort that usually isn't the lowest at this charge. In 3, the form leaves a lasting rearrangement of the film.", "r²SCAN": -0.1}, {"member": "In:Ga:Zn = 1:2:1, cooled at 10 K/ps", "note": "Over 4 values, with a standard error of about 0.16. In 4, the form is of a sort that usually isn't the lowest at this charge. In 1, the form leaves a lasting rearrangement of the film.", "r²SCAN": 0.04, "LAK": 0.04, "HSE06": 0.01}]}, {"quantity": "the mean over a film of the O 1s shift of a hydroxyl's O at charge +1, with the hole, in eV", "methods_and_checks": ["Plane-wave PAW DFT in VASP 6.6.1, with the potentials In_d, Ga_d_GW, Zn, O and H, at 450 eV, in a periodic amorphous cell of about 72 metal atoms, made self-consistent at the one k-point (¼, ¼, ¼). Each run begins with a rough one in PBEsol, which in a charged cell gives a BRMIX warning, as it starts from neutral atoms. Every run is a single point at a structure that r²SCAN relaxed in our DFT code, in a cell that a learned potential had quenched. A defect's structure is a minimum from a search about one site. It needn't be the lowest there, nor its charge the stable one. The cell has one defect for about 100 O, and a uniform background cancels any charge. Its O are matched to the perfect film's by the least movement, which also names any vacant site, and a distance from the defect is from the nearest of that site and its H. r²SCAN and LAK are meta-GGAs, and HSE06 is a screened hybrid. A shift is a core electron's binding energy, as XPS sees it, less its element's mean in the perfect cell. An initial-state shift has no hole, and is that of the depth of r²SCAN's 1s level, for the metals too. A shift with the hole comes from the cost in total energy of taking an electron from one atom's O 1s, In 3d, Ga 2p or Zn 2p shell and out of the cell, while the valence electrons relax, without spin, and the atoms and the other core electrons are held. That cost less the 1s level's depth is set against its mean over eight O, or two atoms of that metal, drawn at random from the perfect cell, and the difference is added to the initial-state shift. A defect's cell is aligned with the perfect one on the levels of the half of the atoms that lie furthest from the defect. The atoms described are any hydroxyl's O, the nearest metal to any H on metal and, where electrons are trapped, the nearby metal or pair of metals whose spheres gain most s electrons in r²SCAN. Beside an H, those must also match the metals that hold the electrons in our DFT code. If that leaves no O or no metal, the most changed one is added, which is that within 4 Å whose 1s level the defect moves most, up or down. In, Ga and Zn count as bonded to O within 2.65, 2.35 and 2.5 Å, and to H within 2.45, 2.2 and 2.25, and H to O within 1.3. An initial-state shift can have the wrong sign beside a defect: in our first 450 or so defects, r²SCAN's hole added 0.4 to 1.0 eV at a hydroxyl, and took 0.3 to 1.0 eV from a metal with trapped electrons, 0.2 ± 0.1 from a hydride's metal and 0.1 ± 0.2 from an O beside a vacancy. Beside a charged defect that was alone, with no free carriers, the shifts would be roughly 0.2 eV higher for each positive charge and lower for each negative one, which can be 100% of them, and that isn't added. The few drawn atoms leave the zero of the shifts with a hole unsure by about 0.04 eV, or 8% of a shift of 0.5 eV. In five defects' cells, a cutoff of 600 eV or four k-points moved r²SCAN's shifts by at most 0.01 eV, or 2% of their mean size. Between gases, such shifts were within about 5% of those of PySCF with all electrons, though each metal had only two or three gases. No larger cell was tried, and no second code has repeated a film. Against hydroxyls' measured O 1s shifts in eight crystalline hydroxides and oxyhydroxides, r²SCAN's were 14% (0.16 eV) off on average, mostly too small, which passes our bar of 25%. LAK's and HSE06's were 12% off. In amorphous InGaZnO₄, ZnGa₂O₄ and ZnAl₂O₄, seven separations of O 1s from a metal's line, less the same in that metal's own oxide, were 92% (0.23 eV) off in r²SCAN, which misses that bar, though the sources themselves scatter by 0.1 to 0.3 eV. The shifts of metal–metal bonds in GaSe and InSe had the right sign and were 33% too small, but are too few for a test. No shift at a vacancy or a hydride was checked. Sites with no such form, which can be most of them, give no value. Two sites that lead to one form count once, and a quantity is over those that have it in all its methods. The methods share their atoms, so they can agree on a difference that is only the sample's scatter."], "members": [{"member": "In:Ga:Zn = 1:2:0, cooled at 10 K/ps", "note": "Over 32 values, with a standard error of about 0.07. In 10, the form leaves a lasting rearrangement of the film. In 4, the form lies over another that a wider search found at its site. In 1, the form relaxes to another structure in HSE06.", "r²SCAN": 1.31, "LAK": 1.43, "HSE06": 1.31}, {"member": "In:Ga:Zn = 1:2:1, cooled at 10 K/ps", "note": "Over 32 values, with a standard error of about 0.08. In 2, the form lies over another that a wider search found at its site. In 7, the form leaves a lasting rearrangement of the film.", "r²SCAN": 1.49, "LAK": 1.61, "HSE06": 1.51}], "agreement": {"all methods": {"on_each_member's_sign": {"agree": 2, "disagree": 0}, "on_each_pair's_order": {"agree": 1, "disagree": 0}}, "LAK against r²SCAN": {"on_each_member's_sign": {"agree": 2, "disagree": 0}, "on_each_pair's_order": {"agree": 1, "disagree": 0}, "mean_absolute_difference_as_percent_of_the_mean_size": 8.6, "mean_absolute_difference_in_changes_between_members_as_percent_of_their_mean_size": 0.0}, "HSE06 against r²SCAN": {"on_each_member's_sign": {"agree": 2, "disagree": 0}, "on_each_pair's_order": {"agree": 1, "disagree": 0}, "mean_difference": 0.01, "mean_absolute_difference_as_percent_of_the_mean_size": 0.7, "mean_absolute_difference_in_changes_between_members_as_percent_of_their_mean_size": 11.1}}}, {"quantity": "the mean over a film of the O 1s shift of a hydroxyl's O at charge −1 (with two electrons trapped on metals), with the hole, in eV", "methods_and_checks": ["Plane-wave PAW DFT in VASP 6.6.1, with the potentials In_d, Ga_d_GW, Zn, O and H, at 450 eV, in a periodic amorphous cell of about 72 metal atoms, made self-consistent at the one k-point (¼, ¼, ¼). Each run begins with a rough one in PBEsol, which in a charged cell gives a BRMIX warning, as it starts from neutral atoms. Every run is a single point at a structure that r²SCAN relaxed in our DFT code, in a cell that a learned potential had quenched. A defect's structure is a minimum from a search about one site. It needn't be the lowest there, nor its charge the stable one. The cell has one defect for about 100 O, and a uniform background cancels any charge. Its O are matched to the perfect film's by the least movement, which also names any vacant site, and a distance from the defect is from the nearest of that site and its H. r²SCAN and LAK are meta-GGAs, and HSE06 is a screened hybrid. A shift is a core electron's binding energy, as XPS sees it, less its element's mean in the perfect cell. An initial-state shift has no hole, and is that of the depth of r²SCAN's 1s level, for the metals too. A shift with the hole comes from the cost in total energy of taking an electron from one atom's O 1s, In 3d, Ga 2p or Zn 2p shell and out of the cell, while the valence electrons relax, without spin, and the atoms and the other core electrons are held. That cost less the 1s level's depth is set against its mean over eight O, or two atoms of that metal, drawn at random from the perfect cell, and the difference is added to the initial-state shift. A defect's cell is aligned with the perfect one on the levels of the half of the atoms that lie furthest from the defect. The atoms described are any hydroxyl's O, the nearest metal to any H on metal and, where electrons are trapped, the nearby metal or pair of metals whose spheres gain most s electrons in r²SCAN. Beside an H, those must also match the metals that hold the electrons in our DFT code. If that leaves no O or no metal, the most changed one is added, which is that within 4 Å whose 1s level the defect moves most, up or down. In, Ga and Zn count as bonded to O within 2.65, 2.35 and 2.5 Å, and to H within 2.45, 2.2 and 2.25, and H to O within 1.3. An initial-state shift can have the wrong sign beside a defect: in our first 450 or so defects, r²SCAN's hole added 0.4 to 1.0 eV at a hydroxyl, and took 0.3 to 1.0 eV from a metal with trapped electrons, 0.2 ± 0.1 from a hydride's metal and 0.1 ± 0.2 from an O beside a vacancy. Beside a charged defect that was alone, with no free carriers, the shifts would be roughly 0.2 eV higher for each positive charge and lower for each negative one, which can be 100% of them, and that isn't added. The few drawn atoms leave the zero of the shifts with a hole unsure by about 0.04 eV, or 8% of a shift of 0.5 eV. In five defects' cells, a cutoff of 600 eV or four k-points moved r²SCAN's shifts by at most 0.01 eV, or 2% of their mean size. Between gases, such shifts were within about 5% of those of PySCF with all electrons, though each metal had only two or three gases. No larger cell was tried, and no second code has repeated a film. Against hydroxyls' measured O 1s shifts in eight crystalline hydroxides and oxyhydroxides, r²SCAN's were 14% (0.16 eV) off on average, mostly too small, which passes our bar of 25%. LAK's and HSE06's were 12% off. In amorphous InGaZnO₄, ZnGa₂O₄ and ZnAl₂O₄, seven separations of O 1s from a metal's line, less the same in that metal's own oxide, were 92% (0.23 eV) off in r²SCAN, which misses that bar, though the sources themselves scatter by 0.1 to 0.3 eV. The shifts of metal–metal bonds in GaSe and InSe had the right sign and were 33% too small, but are too few for a test. No shift at a vacancy or a hydride was checked. Sites with no such form, which can be most of them, give no value. Two sites that lead to one form count once, and a quantity is over those that have it in all its methods. The methods share their atoms, so they can agree on a difference that is only the sample's scatter."], "members": [{"member": "In:Ga:Zn = 1:2:0, cooled at 10 K/ps", "note": "Over 33 values, with a standard error of about 0.08. In 21, the form leaves a lasting rearrangement of the film. In 33, the form is of a sort that in HSE06 is almost never as stable as charge +1, except in Ga-rich films with no In. In 6, the form lies over another that a wider search found at its site. In 4, the form is shallow in r²SCAN, and may ionise in a larger cell. In 1, the form relaxes to another structure in HSE06.", "r²SCAN": 0.89, "LAK": 0.99, "HSE06": 0.87}, {"member": "In:Ga:Zn = 1:2:1, cooled at 10 K/ps", "note": "Over 33 values, with a standard error of about 0.10. In 33, the form is of a sort that in HSE06 is almost never as stable as charge +1, except in Ga-rich films with no In. In 22, the form leaves a lasting rearrangement of the film. In 4, the form lies over another that a wider search found at its site. In 12, the form is shallow in r²SCAN, and may ionise in a larger cell.", "r²SCAN": 1.03, "LAK": 1.14, "HSE06": 1.01}], "agreement": {"margin": 0.15, "all methods": {"on_each_member's_sign": {"agree": 2, "disagree": 0}, "on_each_pair's_order": {"agree": 0, "disagree": 0, "too_close_to_tell": 1}}, "LAK against r²SCAN": {"on_each_member's_sign": {"agree": 2, "disagree": 0}, "on_each_pair's_order": {"agree": 0, "disagree": 0, "too_close_to_tell": 1}, "mean_difference": 0.105, "mean_absolute_difference_as_percent_of_the_mean_size": 10.9, "mean_absolute_difference_in_changes_between_members_as_percent_of_their_mean_size": null}, "HSE06 against r²SCAN": {"on_each_member's_sign": {"agree": 2, "disagree": 0}, "on_each_pair's_order": {"agree": 0, "disagree": 0, "too_close_to_tell": 1}, "mean_difference": -0.02, "mean_absolute_difference_as_percent_of_the_mean_size": 2.1, "mean_absolute_difference_in_changes_between_members_as_percent_of_their_mean_size": null}}}, {"quantity": "the mean over a film of the O 1s shift of the most changed O within 4 Å at charge −1, with the hole, in eV", "methods_and_checks": ["Plane-wave PAW DFT in VASP 6.6.1, with the potentials In_d, Ga_d_GW, Zn, O and H, at 450 eV, in a periodic amorphous cell of about 72 metal atoms, made self-consistent at the one k-point (¼, ¼, ¼). Each run begins with a rough one in PBEsol, which in a charged cell gives a BRMIX warning, as it starts from neutral atoms. Every run is a single point at a structure that r²SCAN relaxed in our DFT code, in a cell that a learned potential had quenched. A defect's structure is a minimum from a search about one site. It needn't be the lowest there, nor its charge the stable one. The cell has one defect for about 100 O, and a uniform background cancels any charge. Its O are matched to the perfect film's by the least movement, which also names any vacant site, and a distance from the defect is from the nearest of that site and its H. r²SCAN and LAK are meta-GGAs, and HSE06 is a screened hybrid. A shift is a core electron's binding energy, as XPS sees it, less its element's mean in the perfect cell. An initial-state shift has no hole, and is that of the depth of r²SCAN's 1s level, for the metals too. A shift with the hole comes from the cost in total energy of taking an electron from one atom's O 1s, In 3d, Ga 2p or Zn 2p shell and out of the cell, while the valence electrons relax, without spin, and the atoms and the other core electrons are held. That cost less the 1s level's depth is set against its mean over eight O, or two atoms of that metal, drawn at random from the perfect cell, and the difference is added to the initial-state shift. A defect's cell is aligned with the perfect one on the levels of the half of the atoms that lie furthest from the defect. The atoms described are any hydroxyl's O, the nearest metal to any H on metal and, where electrons are trapped, the nearby metal or pair of metals whose spheres gain most s electrons in r²SCAN. Beside an H, those must also match the metals that hold the electrons in our DFT code. If that leaves no O or no metal, the most changed one is added, which is that within 4 Å whose 1s level the defect moves most, up or down. In, Ga and Zn count as bonded to O within 2.65, 2.35 and 2.5 Å, and to H within 2.45, 2.2 and 2.25, and H to O within 1.3. An initial-state shift can have the wrong sign beside a defect: in our first 450 or so defects, r²SCAN's hole added 0.4 to 1.0 eV at a hydroxyl, and took 0.3 to 1.0 eV from a metal with trapped electrons, 0.2 ± 0.1 from a hydride's metal and 0.1 ± 0.2 from an O beside a vacancy. Beside a charged defect that was alone, with no free carriers, the shifts would be roughly 0.2 eV higher for each positive charge and lower for each negative one, which can be 100% of them, and that isn't added. The few drawn atoms leave the zero of the shifts with a hole unsure by about 0.04 eV, or 8% of a shift of 0.5 eV. In five defects' cells, a cutoff of 600 eV or four k-points moved r²SCAN's shifts by at most 0.01 eV, or 2% of their mean size. Between gases, such shifts were within about 5% of those of PySCF with all electrons, though each metal had only two or three gases. No larger cell was tried, and no second code has repeated a film. Against hydroxyls' measured O 1s shifts in eight crystalline hydroxides and oxyhydroxides, r²SCAN's were 14% (0.16 eV) off on average, mostly too small, which passes our bar of 25%. LAK's and HSE06's were 12% off. In amorphous InGaZnO₄, ZnGa₂O₄ and ZnAl₂O₄, seven separations of O 1s from a metal's line, less the same in that metal's own oxide, were 92% (0.23 eV) off in r²SCAN, which misses that bar, though the sources themselves scatter by 0.1 to 0.3 eV. The shifts of metal–metal bonds in GaSe and InSe had the right sign and were 33% too small, but are too few for a test. No shift at a vacancy or a hydride was checked. Sites with no such form, which can be most of them, give no value. Two sites that lead to one form count once, and a quantity is over those that have it in all its methods. The methods share their atoms, so they can agree on a difference that is only the sample's scatter."], "members": [{"member": "In:Ga:Zn = 1:2:0, cooled at 10 K/ps", "note": "Over 32 values, with a standard error of about 0.09. In 32, the form is of a sort that usually isn't the lowest at this charge. In 9, the form leaves a lasting rearrangement of the film. In 1, the form lies over another that a wider search found at its site."}, {"member": "In:Ga:Zn = 1:2:1, cooled at 10 K/ps", "note": "Over 31 values, with a standard error of about 0.08. In 17, the form leaves a lasting rearrangement of the film. In 31, the form is of a sort that usually isn't the lowest at this charge.", "r²SCAN": -0.23, "LAK": -0.24, "HSE06": -0.25}]}, {"quantity": "the mean over a film of the change from the perfect film in the mean initial-state shift of the O other than a hydroxyl's within 4 Å of the defect at charge +1, in eV", "methods_and_checks": ["Plane-wave PAW DFT in VASP 6.6.1, with the potentials In_d, Ga_d_GW, Zn, O and H, at 450 eV, in a periodic amorphous cell of about 72 metal atoms, made self-consistent at the one k-point (¼, ¼, ¼). Each run begins with a rough one in PBEsol, which in a charged cell gives a BRMIX warning, as it starts from neutral atoms. Every run is a single point at a structure that r²SCAN relaxed in our DFT code, in a cell that a learned potential had quenched. A defect's structure is a minimum from a search about one site. It needn't be the lowest there, nor its charge the stable one. The cell has one defect for about 100 O, and a uniform background cancels any charge. Its O are matched to the perfect film's by the least movement, which also names any vacant site, and a distance from the defect is from the nearest of that site and its H. r²SCAN and LAK are meta-GGAs, and HSE06 is a screened hybrid. A shift is a core electron's binding energy, as XPS sees it, less its element's mean in the perfect cell. An initial-state shift has no hole, and is that of the depth of r²SCAN's 1s level, for the metals too. A shift with the hole comes from the cost in total energy of taking an electron from one atom's O 1s, In 3d, Ga 2p or Zn 2p shell and out of the cell, while the valence electrons relax, without spin, and the atoms and the other core electrons are held. That cost less the 1s level's depth is set against its mean over eight O, or two atoms of that metal, drawn at random from the perfect cell, and the difference is added to the initial-state shift. A defect's cell is aligned with the perfect one on the levels of the half of the atoms that lie furthest from the defect. The atoms described are any hydroxyl's O, the nearest metal to any H on metal and, where electrons are trapped, the nearby metal or pair of metals whose spheres gain most s electrons in r²SCAN. Beside an H, those must also match the metals that hold the electrons in our DFT code. If that leaves no O or no metal, the most changed one is added, which is that within 4 Å whose 1s level the defect moves most, up or down. In, Ga and Zn count as bonded to O within 2.65, 2.35 and 2.5 Å, and to H within 2.45, 2.2 and 2.25, and H to O within 1.3. An initial-state shift can have the wrong sign beside a defect: in our first 450 or so defects, r²SCAN's hole added 0.4 to 1.0 eV at a hydroxyl, and took 0.3 to 1.0 eV from a metal with trapped electrons, 0.2 ± 0.1 from a hydride's metal and 0.1 ± 0.2 from an O beside a vacancy. Beside a charged defect that was alone, with no free carriers, the shifts would be roughly 0.2 eV higher for each positive charge and lower for each negative one, which can be 100% of them, and that isn't added. The few drawn atoms leave the zero of the shifts with a hole unsure by about 0.04 eV, or 8% of a shift of 0.5 eV. In five defects' cells, a cutoff of 600 eV or four k-points moved r²SCAN's shifts by at most 0.01 eV, or 2% of their mean size. Between gases, such shifts were within about 5% of those of PySCF with all electrons, though each metal had only two or three gases. No larger cell was tried, and no second code has repeated a film. Against hydroxyls' measured O 1s shifts in eight crystalline hydroxides and oxyhydroxides, r²SCAN's were 14% (0.16 eV) off on average, mostly too small, which passes our bar of 25%. LAK's and HSE06's were 12% off. In amorphous InGaZnO₄, ZnGa₂O₄ and ZnAl₂O₄, seven separations of O 1s from a metal's line, less the same in that metal's own oxide, were 92% (0.23 eV) off in r²SCAN, which misses that bar, though the sources themselves scatter by 0.1 to 0.3 eV. The shifts of metal–metal bonds in GaSe and InSe had the right sign and were 33% too small, but are too few for a test. No shift at a vacancy or a hydride was checked. Sites with no such form, which can be most of them, give no value. Two sites that lead to one form count once, and a quantity is over those that have it in all its methods. The methods share their atoms, so they can agree on a difference that is only the sample's scatter."], "members": [{"member": "In:Ga:Zn = 1:2:0, cooled at 10 K/ps", "note": "Over 32 values, with a standard error of about 0.01. In 10, the form leaves a lasting rearrangement of the film. In 4, the form lies over another that a wider search found at its site. In 1, the form relaxes to another structure in HSE06.", "r²SCAN": 0.09}, {"member": "In:Ga:Zn = 1:2:1, cooled at 10 K/ps", "note": "Over 32 values, with a standard error of about 0.01. In 2, the form lies over another that a wider search found at its site. In 7, the form leaves a lasting rearrangement of the film."}]}, {"quantity": "the mean over a film of the change from the perfect film in the mean initial-state shift of the O other than a hydroxyl's within 4 Å of the defect at charge −1 (with two electrons trapped on metals), in eV", "methods_and_checks": ["Plane-wave PAW DFT in VASP 6.6.1, with the potentials In_d, Ga_d_GW, Zn, O and H, at 450 eV, in a periodic amorphous cell of about 72 metal atoms, made self-consistent at the one k-point (¼, ¼, ¼). Each run begins with a rough one in PBEsol, which in a charged cell gives a BRMIX warning, as it starts from neutral atoms. Every run is a single point at a structure that r²SCAN relaxed in our DFT code, in a cell that a learned potential had quenched. A defect's structure is a minimum from a search about one site. It needn't be the lowest there, nor its charge the stable one. The cell has one defect for about 100 O, and a uniform background cancels any charge. Its O are matched to the perfect film's by the least movement, which also names any vacant site, and a distance from the defect is from the nearest of that site and its H. r²SCAN and LAK are meta-GGAs, and HSE06 is a screened hybrid. A shift is a core electron's binding energy, as XPS sees it, less its element's mean in the perfect cell. An initial-state shift has no hole, and is that of the depth of r²SCAN's 1s level, for the metals too. A shift with the hole comes from the cost in total energy of taking an electron from one atom's O 1s, In 3d, Ga 2p or Zn 2p shell and out of the cell, while the valence electrons relax, without spin, and the atoms and the other core electrons are held. That cost less the 1s level's depth is set against its mean over eight O, or two atoms of that metal, drawn at random from the perfect cell, and the difference is added to the initial-state shift. A defect's cell is aligned with the perfect one on the levels of the half of the atoms that lie furthest from the defect. The atoms described are any hydroxyl's O, the nearest metal to any H on metal and, where electrons are trapped, the nearby metal or pair of metals whose spheres gain most s electrons in r²SCAN. Beside an H, those must also match the metals that hold the electrons in our DFT code. If that leaves no O or no metal, the most changed one is added, which is that within 4 Å whose 1s level the defect moves most, up or down. In, Ga and Zn count as bonded to O within 2.65, 2.35 and 2.5 Å, and to H within 2.45, 2.2 and 2.25, and H to O within 1.3. An initial-state shift can have the wrong sign beside a defect: in our first 450 or so defects, r²SCAN's hole added 0.4 to 1.0 eV at a hydroxyl, and took 0.3 to 1.0 eV from a metal with trapped electrons, 0.2 ± 0.1 from a hydride's metal and 0.1 ± 0.2 from an O beside a vacancy. Beside a charged defect that was alone, with no free carriers, the shifts would be roughly 0.2 eV higher for each positive charge and lower for each negative one, which can be 100% of them, and that isn't added. The few drawn atoms leave the zero of the shifts with a hole unsure by about 0.04 eV, or 8% of a shift of 0.5 eV. In five defects' cells, a cutoff of 600 eV or four k-points moved r²SCAN's shifts by at most 0.01 eV, or 2% of their mean size. Between gases, such shifts were within about 5% of those of PySCF with all electrons, though each metal had only two or three gases. No larger cell was tried, and no second code has repeated a film. Against hydroxyls' measured O 1s shifts in eight crystalline hydroxides and oxyhydroxides, r²SCAN's were 14% (0.16 eV) off on average, mostly too small, which passes our bar of 25%. LAK's and HSE06's were 12% off. In amorphous InGaZnO₄, ZnGa₂O₄ and ZnAl₂O₄, seven separations of O 1s from a metal's line, less the same in that metal's own oxide, were 92% (0.23 eV) off in r²SCAN, which misses that bar, though the sources themselves scatter by 0.1 to 0.3 eV. The shifts of metal–metal bonds in GaSe and InSe had the right sign and were 33% too small, but are too few for a test. No shift at a vacancy or a hydride was checked. Sites with no such form, which can be most of them, give no value. Two sites that lead to one form count once, and a quantity is over those that have it in all its methods. The methods share their atoms, so they can agree on a difference that is only the sample's scatter."], "members": [{"member": "In:Ga:Zn = 1:2:0, cooled at 10 K/ps", "note": "Over 33 values, with a standard error of about 0.02. In 21, the form leaves a lasting rearrangement of the film. In 33, the form is of a sort that in HSE06 is almost never as stable as charge +1, except in Ga-rich films with no In. In 6, the form lies over another that a wider search found at its site. In 4, the form is shallow in r²SCAN, and may ionise in a larger cell. In 1, the form relaxes to another structure in HSE06.", "r²SCAN": -0.03}, {"member": "In:Ga:Zn = 1:2:1, cooled at 10 K/ps", "note": "Over 33 values, with a standard error of about 0.02. In 33, the form is of a sort that in HSE06 is almost never as stable as charge +1, except in Ga-rich films with no In. In 22, the form leaves a lasting rearrangement of the film. In 4, the form lies over another that a wider search found at its site. In 12, the form is shallow in r²SCAN, and may ionise in a larger cell.", "r²SCAN": -0.04}]}, {"quantity": "the mean over a film of the change from the perfect film in the mean initial-state shift of the O within 4 Å of the defect at charge −1, in eV", "methods_and_checks": ["Plane-wave PAW DFT in VASP 6.6.1, with the potentials In_d, Ga_d_GW, Zn, O and H, at 450 eV, in a periodic amorphous cell of about 72 metal atoms, made self-consistent at the one k-point (¼, ¼, ¼). Each run begins with a rough one in PBEsol, which in a charged cell gives a BRMIX warning, as it starts from neutral atoms. Every run is a single point at a structure that r²SCAN relaxed in our DFT code, in a cell that a learned potential had quenched. A defect's structure is a minimum from a search about one site. It needn't be the lowest there, nor its charge the stable one. The cell has one defect for about 100 O, and a uniform background cancels any charge. Its O are matched to the perfect film's by the least movement, which also names any vacant site, and a distance from the defect is from the nearest of that site and its H. r²SCAN and LAK are meta-GGAs, and HSE06 is a screened hybrid. A shift is a core electron's binding energy, as XPS sees it, less its element's mean in the perfect cell. An initial-state shift has no hole, and is that of the depth of r²SCAN's 1s level, for the metals too. A shift with the hole comes from the cost in total energy of taking an electron from one atom's O 1s, In 3d, Ga 2p or Zn 2p shell and out of the cell, while the valence electrons relax, without spin, and the atoms and the other core electrons are held. That cost less the 1s level's depth is set against its mean over eight O, or two atoms of that metal, drawn at random from the perfect cell, and the difference is added to the initial-state shift. A defect's cell is aligned with the perfect one on the levels of the half of the atoms that lie furthest from the defect. The atoms described are any hydroxyl's O, the nearest metal to any H on metal and, where electrons are trapped, the nearby metal or pair of metals whose spheres gain most s electrons in r²SCAN. Beside an H, those must also match the metals that hold the electrons in our DFT code. If that leaves no O or no metal, the most changed one is added, which is that within 4 Å whose 1s level the defect moves most, up or down. In, Ga and Zn count as bonded to O within 2.65, 2.35 and 2.5 Å, and to H within 2.45, 2.2 and 2.25, and H to O within 1.3. An initial-state shift can have the wrong sign beside a defect: in our first 450 or so defects, r²SCAN's hole added 0.4 to 1.0 eV at a hydroxyl, and took 0.3 to 1.0 eV from a metal with trapped electrons, 0.2 ± 0.1 from a hydride's metal and 0.1 ± 0.2 from an O beside a vacancy. Beside a charged defect that was alone, with no free carriers, the shifts would be roughly 0.2 eV higher for each positive charge and lower for each negative one, which can be 100% of them, and that isn't added. The few drawn atoms leave the zero of the shifts with a hole unsure by about 0.04 eV, or 8% of a shift of 0.5 eV. In five defects' cells, a cutoff of 600 eV or four k-points moved r²SCAN's shifts by at most 0.01 eV, or 2% of their mean size. Between gases, such shifts were within about 5% of those of PySCF with all electrons, though each metal had only two or three gases. No larger cell was tried, and no second code has repeated a film. Against hydroxyls' measured O 1s shifts in eight crystalline hydroxides and oxyhydroxides, r²SCAN's were 14% (0.16 eV) off on average, mostly too small, which passes our bar of 25%. LAK's and HSE06's were 12% off. In amorphous InGaZnO₄, ZnGa₂O₄ and ZnAl₂O₄, seven separations of O 1s from a metal's line, less the same in that metal's own oxide, were 92% (0.23 eV) off in r²SCAN, which misses that bar, though the sources themselves scatter by 0.1 to 0.3 eV. The shifts of metal–metal bonds in GaSe and InSe had the right sign and were 33% too small, but are too few for a test. No shift at a vacancy or a hydride was checked. Sites with no such form, which can be most of them, give no value. Two sites that lead to one form count once, and a quantity is over those that have it in all its methods. The methods share their atoms, so they can agree on a difference that is only the sample's scatter."], "members": [{"member": "In:Ga:Zn = 1:2:0, cooled at 10 K/ps", "note": "Over 32 values, with a standard error of about 0.02. In 32, the form is of a sort that usually isn't the lowest at this charge. In 9, the form leaves a lasting rearrangement of the film. In 1, the form lies over another that a wider search found at its site."}, {"member": "In:Ga:Zn = 1:2:1, cooled at 10 K/ps", "note": "Over 31 values, with a standard error of about 0.02. In 17, the form leaves a lasting rearrangement of the film. In 31, the form is of a sort that usually isn't the lowest at this charge.", "r²SCAN": -0.08}]}, {"quantity": "the mean over a film of the change from the perfect film in the number of the cell's O other than a hydroxyl's with an initial-state shift of over +0.8 eV at charge +1", "methods_and_checks": ["Plane-wave PAW DFT in VASP 6.6.1, with the potentials In_d, Ga_d_GW, Zn, O and H, at 450 eV, in a periodic amorphous cell of about 72 metal atoms, made self-consistent at the one k-point (¼, ¼, ¼). Each run begins with a rough one in PBEsol, which in a charged cell gives a BRMIX warning, as it starts from neutral atoms. Every run is a single point at a structure that r²SCAN relaxed in our DFT code, in a cell that a learned potential had quenched. A defect's structure is a minimum from a search about one site. It needn't be the lowest there, nor its charge the stable one. The cell has one defect for about 100 O, and a uniform background cancels any charge. Its O are matched to the perfect film's by the least movement, which also names any vacant site, and a distance from the defect is from the nearest of that site and its H. r²SCAN and LAK are meta-GGAs, and HSE06 is a screened hybrid. A shift is a core electron's binding energy, as XPS sees it, less its element's mean in the perfect cell. An initial-state shift has no hole, and is that of the depth of r²SCAN's 1s level, for the metals too. A shift with the hole comes from the cost in total energy of taking an electron from one atom's O 1s, In 3d, Ga 2p or Zn 2p shell and out of the cell, while the valence electrons relax, without spin, and the atoms and the other core electrons are held. That cost less the 1s level's depth is set against its mean over eight O, or two atoms of that metal, drawn at random from the perfect cell, and the difference is added to the initial-state shift. A defect's cell is aligned with the perfect one on the levels of the half of the atoms that lie furthest from the defect. The atoms described are any hydroxyl's O, the nearest metal to any H on metal and, where electrons are trapped, the nearby metal or pair of metals whose spheres gain most s electrons in r²SCAN. Beside an H, those must also match the metals that hold the electrons in our DFT code. If that leaves no O or no metal, the most changed one is added, which is that within 4 Å whose 1s level the defect moves most, up or down. In, Ga and Zn count as bonded to O within 2.65, 2.35 and 2.5 Å, and to H within 2.45, 2.2 and 2.25, and H to O within 1.3. An initial-state shift can have the wrong sign beside a defect: in our first 450 or so defects, r²SCAN's hole added 0.4 to 1.0 eV at a hydroxyl, and took 0.3 to 1.0 eV from a metal with trapped electrons, 0.2 ± 0.1 from a hydride's metal and 0.1 ± 0.2 from an O beside a vacancy. Beside a charged defect that was alone, with no free carriers, the shifts would be roughly 0.2 eV higher for each positive charge and lower for each negative one, which can be 100% of them, and that isn't added. The few drawn atoms leave the zero of the shifts with a hole unsure by about 0.04 eV, or 8% of a shift of 0.5 eV. In five defects' cells, a cutoff of 600 eV or four k-points moved r²SCAN's shifts by at most 0.01 eV, or 2% of their mean size. Between gases, such shifts were within about 5% of those of PySCF with all electrons, though each metal had only two or three gases. No larger cell was tried, and no second code has repeated a film. Against hydroxyls' measured O 1s shifts in eight crystalline hydroxides and oxyhydroxides, r²SCAN's were 14% (0.16 eV) off on average, mostly too small, which passes our bar of 25%. LAK's and HSE06's were 12% off. In amorphous InGaZnO₄, ZnGa₂O₄ and ZnAl₂O₄, seven separations of O 1s from a metal's line, less the same in that metal's own oxide, were 92% (0.23 eV) off in r²SCAN, which misses that bar, though the sources themselves scatter by 0.1 to 0.3 eV. The shifts of metal–metal bonds in GaSe and InSe had the right sign and were 33% too small, but are too few for a test. No shift at a vacancy or a hydride was checked. Sites with no such form, which can be most of them, give no value. Two sites that lead to one form count once, and a quantity is over those that have it in all its methods. The methods share their atoms, so they can agree on a difference that is only the sample's scatter."], "members": [{"member": "In:Ga:Zn = 1:2:0, cooled at 10 K/ps", "note": "Over 32 values, with a standard error of about 0.17. In 10, the form leaves a lasting rearrangement of the film. In 4, the form lies over another that a wider search found at its site. In 1, the form relaxes to another structure in HSE06.", "r²SCAN": 0.38}, {"member": "In:Ga:Zn = 1:2:1, cooled at 10 K/ps", "note": "Over 32 values, with a standard error of about 0.22. In 2, the form lies over another that a wider search found at its site. In 7, the form leaves a lasting rearrangement of the film.", "r²SCAN": 0.5}]}, {"quantity": "the mean over a film of the change from the perfect film in the number of the cell's O other than a hydroxyl's with an initial-state shift of over +0.8 eV at charge −1 (with two electrons trapped on metals)", "methods_and_checks": ["Plane-wave PAW DFT in VASP 6.6.1, with the potentials In_d, Ga_d_GW, Zn, O and H, at 450 eV, in a periodic amorphous cell of about 72 metal atoms, made self-consistent at the one k-point (¼, ¼, ¼). Each run begins with a rough one in PBEsol, which in a charged cell gives a BRMIX warning, as it starts from neutral atoms. Every run is a single point at a structure that r²SCAN relaxed in our DFT code, in a cell that a learned potential had quenched. A defect's structure is a minimum from a search about one site. It needn't be the lowest there, nor its charge the stable one. The cell has one defect for about 100 O, and a uniform background cancels any charge. Its O are matched to the perfect film's by the least movement, which also names any vacant site, and a distance from the defect is from the nearest of that site and its H. r²SCAN and LAK are meta-GGAs, and HSE06 is a screened hybrid. A shift is a core electron's binding energy, as XPS sees it, less its element's mean in the perfect cell. An initial-state shift has no hole, and is that of the depth of r²SCAN's 1s level, for the metals too. A shift with the hole comes from the cost in total energy of taking an electron from one atom's O 1s, In 3d, Ga 2p or Zn 2p shell and out of the cell, while the valence electrons relax, without spin, and the atoms and the other core electrons are held. That cost less the 1s level's depth is set against its mean over eight O, or two atoms of that metal, drawn at random from the perfect cell, and the difference is added to the initial-state shift. A defect's cell is aligned with the perfect one on the levels of the half of the atoms that lie furthest from the defect. The atoms described are any hydroxyl's O, the nearest metal to any H on metal and, where electrons are trapped, the nearby metal or pair of metals whose spheres gain most s electrons in r²SCAN. Beside an H, those must also match the metals that hold the electrons in our DFT code. If that leaves no O or no metal, the most changed one is added, which is that within 4 Å whose 1s level the defect moves most, up or down. In, Ga and Zn count as bonded to O within 2.65, 2.35 and 2.5 Å, and to H within 2.45, 2.2 and 2.25, and H to O within 1.3. An initial-state shift can have the wrong sign beside a defect: in our first 450 or so defects, r²SCAN's hole added 0.4 to 1.0 eV at a hydroxyl, and took 0.3 to 1.0 eV from a metal with trapped electrons, 0.2 ± 0.1 from a hydride's metal and 0.1 ± 0.2 from an O beside a vacancy. Beside a charged defect that was alone, with no free carriers, the shifts would be roughly 0.2 eV higher for each positive charge and lower for each negative one, which can be 100% of them, and that isn't added. The few drawn atoms leave the zero of the shifts with a hole unsure by about 0.04 eV, or 8% of a shift of 0.5 eV. In five defects' cells, a cutoff of 600 eV or four k-points moved r²SCAN's shifts by at most 0.01 eV, or 2% of their mean size. Between gases, such shifts were within about 5% of those of PySCF with all electrons, though each metal had only two or three gases. No larger cell was tried, and no second code has repeated a film. Against hydroxyls' measured O 1s shifts in eight crystalline hydroxides and oxyhydroxides, r²SCAN's were 14% (0.16 eV) off on average, mostly too small, which passes our bar of 25%. LAK's and HSE06's were 12% off. In amorphous InGaZnO₄, ZnGa₂O₄ and ZnAl₂O₄, seven separations of O 1s from a metal's line, less the same in that metal's own oxide, were 92% (0.23 eV) off in r²SCAN, which misses that bar, though the sources themselves scatter by 0.1 to 0.3 eV. The shifts of metal–metal bonds in GaSe and InSe had the right sign and were 33% too small, but are too few for a test. No shift at a vacancy or a hydride was checked. Sites with no such form, which can be most of them, give no value. Two sites that lead to one form count once, and a quantity is over those that have it in all its methods. The methods share their atoms, so they can agree on a difference that is only the sample's scatter."], "members": [{"member": "In:Ga:Zn = 1:2:0, cooled at 10 K/ps", "note": "Over 33 values, with a standard error of about 0.23. In 21, the form leaves a lasting rearrangement of the film. In 33, the form is of a sort that in HSE06 is almost never as stable as charge +1, except in Ga-rich films with no In. In 6, the form lies over another that a wider search found at its site. In 4, the form is shallow in r²SCAN, and may ionise in a larger cell. In 1, the form relaxes to another structure in HSE06.", "r²SCAN": -0.09}, {"member": "In:Ga:Zn = 1:2:1, cooled at 10 K/ps", "note": "Over 33 values, with a standard error of about 0.20. In 33, the form is of a sort that in HSE06 is almost never as stable as charge +1, except in Ga-rich films with no In. In 22, the form leaves a lasting rearrangement of the film. In 4, the form lies over another that a wider search found at its site. In 12, the form is shallow in r²SCAN, and may ionise in a larger cell.", "r²SCAN": 0.0}]}, {"quantity": "the mean over a film of the change from the perfect film in the number of the cell's O with an initial-state shift of over +0.8 eV at charge −1", "methods_and_checks": ["Plane-wave PAW DFT in VASP 6.6.1, with the potentials In_d, Ga_d_GW, Zn, O and H, at 450 eV, in a periodic amorphous cell of about 72 metal atoms, made self-consistent at the one k-point (¼, ¼, ¼). Each run begins with a rough one in PBEsol, which in a charged cell gives a BRMIX warning, as it starts from neutral atoms. Every run is a single point at a structure that r²SCAN relaxed in our DFT code, in a cell that a learned potential had quenched. A defect's structure is a minimum from a search about one site. It needn't be the lowest there, nor its charge the stable one. The cell has one defect for about 100 O, and a uniform background cancels any charge. Its O are matched to the perfect film's by the least movement, which also names any vacant site, and a distance from the defect is from the nearest of that site and its H. r²SCAN and LAK are meta-GGAs, and HSE06 is a screened hybrid. A shift is a core electron's binding energy, as XPS sees it, less its element's mean in the perfect cell. An initial-state shift has no hole, and is that of the depth of r²SCAN's 1s level, for the metals too. A shift with the hole comes from the cost in total energy of taking an electron from one atom's O 1s, In 3d, Ga 2p or Zn 2p shell and out of the cell, while the valence electrons relax, without spin, and the atoms and the other core electrons are held. That cost less the 1s level's depth is set against its mean over eight O, or two atoms of that metal, drawn at random from the perfect cell, and the difference is added to the initial-state shift. A defect's cell is aligned with the perfect one on the levels of the half of the atoms that lie furthest from the defect. The atoms described are any hydroxyl's O, the nearest metal to any H on metal and, where electrons are trapped, the nearby metal or pair of metals whose spheres gain most s electrons in r²SCAN. Beside an H, those must also match the metals that hold the electrons in our DFT code. If that leaves no O or no metal, the most changed one is added, which is that within 4 Å whose 1s level the defect moves most, up or down. In, Ga and Zn count as bonded to O within 2.65, 2.35 and 2.5 Å, and to H within 2.45, 2.2 and 2.25, and H to O within 1.3. An initial-state shift can have the wrong sign beside a defect: in our first 450 or so defects, r²SCAN's hole added 0.4 to 1.0 eV at a hydroxyl, and took 0.3 to 1.0 eV from a metal with trapped electrons, 0.2 ± 0.1 from a hydride's metal and 0.1 ± 0.2 from an O beside a vacancy. Beside a charged defect that was alone, with no free carriers, the shifts would be roughly 0.2 eV higher for each positive charge and lower for each negative one, which can be 100% of them, and that isn't added. The few drawn atoms leave the zero of the shifts with a hole unsure by about 0.04 eV, or 8% of a shift of 0.5 eV. In five defects' cells, a cutoff of 600 eV or four k-points moved r²SCAN's shifts by at most 0.01 eV, or 2% of their mean size. Between gases, such shifts were within about 5% of those of PySCF with all electrons, though each metal had only two or three gases. No larger cell was tried, and no second code has repeated a film. Against hydroxyls' measured O 1s shifts in eight crystalline hydroxides and oxyhydroxides, r²SCAN's were 14% (0.16 eV) off on average, mostly too small, which passes our bar of 25%. LAK's and HSE06's were 12% off. In amorphous InGaZnO₄, ZnGa₂O₄ and ZnAl₂O₄, seven separations of O 1s from a metal's line, less the same in that metal's own oxide, were 92% (0.23 eV) off in r²SCAN, which misses that bar, though the sources themselves scatter by 0.1 to 0.3 eV. The shifts of metal–metal bonds in GaSe and InSe had the right sign and were 33% too small, but are too few for a test. No shift at a vacancy or a hydride was checked. Sites with no such form, which can be most of them, give no value. Two sites that lead to one form count once, and a quantity is over those that have it in all its methods. The methods share their atoms, so they can agree on a difference that is only the sample's scatter."], "members": [{"member": "In:Ga:Zn = 1:2:0, cooled at 10 K/ps", "note": "Over 32 values, with a standard error of about 0.21. In 32, the form is of a sort that usually isn't the lowest at this charge. In 9, the form leaves a lasting rearrangement of the film. In 1, the form lies over another that a wider search found at its site."}, {"member": "In:Ga:Zn = 1:2:1, cooled at 10 K/ps", "note": "Over 31 values, with a standard error of about 0.16. In 17, the form leaves a lasting rearrangement of the film. In 31, the form is of a sort that usually isn't the lowest at this charge.", "r²SCAN": -0.19}]}]}